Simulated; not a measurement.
{"property": "core-level binding energies and their shifts (XPS)", "surface": "bare Co(0001)", "species": "F2 (fluorine), after a reaction on the surface. It is split into 2 × F (bonded to the surface's Co). Within the adsorbate 1 F–F bond opened.", "structure_from": "r²SCAN+rVV10 in our DFT code relaxed it, after a search with a learned potential. That search was for the whole adsorbate and met this product on the way, so other products may lie lower, and the barrier to it wasn't calculated. In that functional it lies at -7.40 eV from the clean slab and the free adsorbate.", "series": ["Core levels of the products of the adsorption of the halogens on bare Co(0001), changing the halogen", "Core levels of the products of the adsorption of fluorinating gases on bare Co(0001), changing the gas", "Core levels of the products of the adsorption of F2 on the close-packed faces of bare metals, changing the metal", "Core levels of the products of the adsorption of F2 on the metals, nitrides and oxides that meet in selective deposition, changing the surface"], "slab": "The slab was cut from the bulk crystal, with 4 atomic layers. The lowest 2 are held at the bulk's places. Here its cell has 64 Co and 2 F in all, on 0.84 nm², which makes 1.19 of the added species per nm².", "definition": "A binding energy is the energy that takes one electron out of that atom's core shell, with the other electrons relaxed and the nuclei held, as in the main line of an X-ray photoelectron spectrum (XPS). It counts from the Fermi level. For a shift from a gas, the clean face's work function is added. A shift is this line less the other, so that a positive one is a higher binding energy. Its initial-state part is the change in the depth of the shell's Kohn–Sham level without a hole, and its final-state part is the rest, which is negative where the hole is better screened. Satellites, multiplets and vibrations are left out.", "method": "Plane-wave PAW DFT in VASP 6.6.1, in r²SCAN, RPBE and PBEsol, all on that one structure, with a cutoff of 450 eV, real-space projectors, Gaussian smearing of 0.15 eV, a shifted 3×3 mesh, and the Coulomb kernel cut off across the vacuum. The PAW files are Co and F. Each energy is the difference of two self-consistent total energies, with and without the hole (ΔSCF). The hole is spherical and has no spin, and the rest of the core is frozen. The runs are spin-polarised, with a free moment. The electron goes to the Fermi level. Our own classical correction, for a charge and its mirror image with the calculated dipole, takes out the repulsion of the hole's periodic images. Charges are Bader's, from critic2, and count the hole's own. They're only a rough guide to a shift, since a hole makes its atom's basin swell, and the border between two atoms of one element moves easily. So a species' gain of Bader electrons overstates what the hole draws from the slab, most of all where its atom is bonded to the surface. A bond here is a distance within about 0.4 Å of the sum of two covalent radii.", "scale": "The calculation gives only differences, so each functional is made to match one measured line of each element, which no shift depends on: F 1s at 694.31 eV in HF gas (as given by Beach, 1985); Co 2p3/2 at 778.06 eV from the Fermi level in CoTe₂ (as given by Shelke et al., 2025).", "known_errors": "Our lab check was on faces of metals, clean and with atoms or small molecules. r²SCAN missed 19 measured shifts of the substrate's own top atoms by 0.07 eV on average, or 20% of their mean size (RPBE by 0.06 eV and PBEsol by 0.06 eV), and by 0.1 at most, and had the right sign in 15 of the 15 of 0.2 eV or more. It missed 34 binding energies by 0.20 eV on average, or 0.05% (RPBE by 0.26 eV and PBEsol by 0.27 eV), and by 0.7 at most. In a change of those from one species or surface to another it missed by 0.29 eV, or 23% of the changes' mean size. That met our own marks. It had no case like this one, with such a species on this sort of substrate, so these values' errors may be larger. The scale of Co is set in a metallic crystal, and carries over to other materials less well. On such scales r²SCAN's binding energies of gases were off from measurements by -0.1 to +0.1 eV for Sn, -1.2 to -0.3 eV for Ti, -1.1 to -0.3 eV for Cr, +0.3 to +0.4 eV for Fe and +0.2 to +0.9 eV for Co (at most 0.3%), and no other element was tested. A distance between such a line and another element's has that error too, and shifts between like compounds should be surer. On the molecules by which we chose the PAW files, r²SCAN's shifts differed on average from those of all-electron PySCF, whose whole core relaxes, by 0.03 eV for F (3%; 8 molecules; 0.01 eV in the final-state part alone) and 0.04 eV for Co (5%; 2 molecules; 0.17 eV in the final-state part alone). In tests on Al, Cu or Ru, a line moved by 0.02 eV on average and 0.07 at most with the holes twice as far apart, at the same coverage (6 holes, in PBEsol); by 0.01 eV on average and 0.02 at most with a finer k-mesh (6 holes, in PBEsol); by 0.04 eV on average and 0.14 at most with a cutoff of 600 eV and exact projectors (6 holes, in r²SCAN). At the top of a tall species the holes' distance moved one by 0.11 eV. No thicker slab of a metal was tested. No shift of a surface species from a free molecule was checked against measurements, and such a one also has the error of the face's vacuum level. The lines are for this coverage, and include the field of the species in the other cells. In three PBEsol tests outside metals, a quarter of the coverage moved a line by 0.14 to 0.37 eV, or 14 to 27% of the species' change to the vacuum level. A line also depends on its structure: bonds 0.02 Å shorter moved one molecule's Hf 4f by 0.22 eV.", "substrate": {"about": "Its own lines are of a hole in a supercell of 36 atoms of the bulk crystal, at the slab's calculated lattice. The scales' crystals have lattices of their own, so even a pure metal's line can differ a little from the one that sets its scale.", "binding_energy_eV": {"Co 2p3/2": {"r²SCAN": 778.42, "RPBE": 778.29, "PBEsol": 778.35}}, "clean_face's_work_function_eV": {"r²SCAN": 5.01, "RPBE": 4.78, "PBEsol": 5.1}, "work_function_with_the_species_in_r²SCAN_eV": 5.28}, "lines": [{"line": "F 1s", "atom": "F1", "which_is": "F, bonded to 3 Co of the surface", "atoms_like_it_with_itself": 2, "bond_lengths_ang": {"surface Co": [2.0, 2.01, 2.06]}, "height_over_the_clean_face's_outermost_heavy_atom_ang": 1.5, "binding_energy_eV": {"r²SCAN": 683.75, "RPBE": 683.76, "PBEsol": 683.86}, "shifts": [{"from": "free F2's F bonded to F", "eV": {"r²SCAN": -7.99, "RPBE": -8.13, "PBEsol": -7.88}, "initial-state_part_in_r²SCAN_eV": -3.06, "final-state_part_in_r²SCAN_eV": -4.93}], "in_r²SCAN": {"bader_charge_without_and_with_the_hole_e": [-0.69, -0.05], "species'_gain_of_bader_electrons_with_the_hole": 0.38, "correction_for_the_hole's_images_already_included_eV": -0.01}}, {"line": "Co 2p3/2", "atom": "Co2", "which_is": "surface Co bonded to 9 Co, and to 2 F of the species", "atoms_like_it_with_itself": 1, "bond_lengths_ang": {"Co": "2.44 to 2.60", "species F": [2.06, 2.06]}, "height_over_the_clean_face's_outermost_heavy_atom_ang": 0.1, "doubt": "The atom has a moment, so its measured line is split by the hole's spin, and this is only about the mean of those parts.", "binding_energy_eV": {"r²SCAN": 778.36, "RPBE": 778.1, "PBEsol": 778.14}, "shifts": [{"from": "the substrate's own line", "eV": {"r²SCAN": -0.06, "RPBE": -0.2, "PBEsol": -0.21}, "initial-state_part_in_r²SCAN_eV": -0.19, "final-state_part_in_r²SCAN_eV": 0.13}], "in_r²SCAN": {"bader_charge_without_and_with_the_hole_e": [0.37, 0.2], "moment_without_and_with_the_hole_muB": [2.03, 0.68], "correction_for_the_hole's_images_already_included_eV": 0.0}}, {"line": "Co 2p3/2", "atom": "Co3", "which_is": "surface Co bonded to 9 Co, and to F of the species", "atoms_like_it_with_itself": 4, "bond_lengths_ang": {"Co": "2.39 to 2.60", "species F": [2.01]}, "height_over_the_clean_face's_outermost_heavy_atom_ang": 0.1, "doubt": "The atom has a moment, so its measured line is split by the hole's spin, and this is only about the mean of those parts.", "binding_energy_eV": {"r²SCAN": 778.3, "RPBE": 778.11, "PBEsol": 778.15}, "shifts": [{"from": "the substrate's own line", "eV": {"r²SCAN": -0.11, "RPBE": -0.19, "PBEsol": -0.2}, "initial-state_part_in_r²SCAN_eV": -0.16, "final-state_part_in_r²SCAN_eV": 0.05}], "in_r²SCAN": {"bader_charge_without_and_with_the_hole_e": [0.2, 0.06], "moment_without_and_with_the_hole_muB": [1.95, 0.61], "correction_for_the_hole's_images_already_included_eV": 0.0}}], "agreement_of_the_functionals": {"shifts_whose_sign_they_agree_on": 2, "shifts_whose_sign_they_disagree_on": 0, "other_shifts_within_0.1_eV_of_zero_in_one_or_more": 1, "their_mean_span": "0.16 eV, or 6% of the shifts' mean size"}, "clean_face's_top_atoms'_binding_energies_in_r²SCAN_eV": ["Co bonded to 9 Co, 0.0 Å deep: 778.28", "Co bonded to 12 Co, 1.9 Å deep: 778.47"], "structure": {"about": "In Å, with z along the outward normal. The atoms with lines are numbered, and the rest of the species and the slab's nearest atoms follow.", "cell_ang": [[9.853, 0.0, 0.0], [-4.927, 8.533, 0.0], [0.0, 0.0, 18.0]], "atoms": ["F1 0.00 0.00 0.00", "Co2 -0.04 1.58 -1.32", "Co3 1.29 -0.65 -1.40", "F 1.35 2.33 0.00", "Co 1.25 3.74 -1.42", "Co -1.27 -0.62 -1.42", "Co 2.55 1.54 -1.40", "Co 2.49 -2.72 -1.49", "Co 1.24 -1.99 -3.39", "Co 2.46 0.13 -3.37", "Co 3.72 -0.59 -1.49", "Co -1.25 3.70 -1.49", "Co -2.48 1.56 -1.49", "Co 0.02 0.14 -3.34", "Co -1.21 2.25 -3.38", "Co 0.02 -2.76 -1.49", "Co 1.24 2.25 -3.34", "Co -1.18 -4.84 -1.49", "Co 3.71 -2.01 -3.41", "Co -1.22 -2.00 -3.40", "Co 0.02 4.39 -3.39", "Co -2.44 0.12 -3.40"]}, "run_times": ["the ground state of a slab in VASP, in PBEsol and then RPBE and then r²SCAN (66 atoms): 4,576 s on 16 vCPUs (AMD EPYC).", "a core hole of a slab in VASP, in PBEsol and then RPBE and then r²SCAN, 3 runs (66 atoms): 2,953 to 4,171 s each on 16 vCPUs (AMD EPYC, Intel Xeon)."]}